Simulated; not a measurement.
{"formula": "Pd5Cu2Ga", "space_group": "Pbam", "property": "electric field gradients and quadrupole couplings", "method": {"name": "r²SCAN", "program": "our DFT code", "known_error": "In our tests on 74 crystals, 83 quadrupole couplings of various elements lay typically 10% from the measured ones, and within 25% four times in five, though small ones can be far off."}, "notes": ["The gradients are for atoms at rest. Vzz is the tensor's principal value of largest size. A coupling is the size of eQVzz/h, for the isotope's tabulated quadrupole moment Q (Stone, IAEA, INDC(NDS)-0833, 2021). A site's number counts its element's sites in the structure's order."], "caution": "Some of these results are doubtful; see the notes after them.", "values": {"sites": {"Pd1": {"Vzz_1e21_V_per_m2": 4.67, "asymmetry": 0.16, "isotope": "105Pd", "quadrupole_coupling_size_MHz": 74.5, "highest_NQR_line_MHz": 22.2}, "Pd2": {"Vzz_1e21_V_per_m2": 2.83, "asymmetry": 0.29, "isotope": "105Pd", "quadrupole_coupling_size_MHz": 45.2, "highest_NQR_line_MHz": 13.3}, "Pd3": {"Vzz_1e21_V_per_m2": -1.87, "asymmetry": 0.19, "isotope": "105Pd", "quadrupole_coupling_size_MHz": 29.9, "highest_NQR_line_MHz": 8.89}, "Cu": {"Vzz_1e21_V_per_m2": -0.88, "asymmetry": 0.84, "Vzz_axis": "at 52° to its shortest bond (to Pd)", "isotope": "63Cu", "quadrupole_coupling_size_MHz": 4.66, "highest_NQR_line_MHz": 2.59}, "Ga": {"Vzz_1e21_V_per_m2": 3.58, "asymmetry": 0.47, "isotope": "69Ga", "quadrupole_coupling_size_MHz": 14.8, "highest_NQR_line_MHz": 7.66}}}, "structure": {"cell": {"a": 5.309, "b": 10.32, "c": 4.073}, "sites": [["Pd", "2a", 0, 0, 0], ["Pd", "4g", 0.0988, 0.2624, 0], ["Pd", "4h", 0.1796, 0.611, 0.5], ["Cu", "4h", 0.1709, 0.8656, 0.5], ["Ga", "2c", 0, 0.5, 0]], "relaxed_in": "r²SCAN", "starting_structure": "a calculated one from the Alexandria database"}, "ground_state": {"method": "r²SCAN", "program": "our DFT code", "energy_above_hull_meV_per_atom": 5, "magnetic_order": "none"}, "notes_on_the_results": {"notes": ["By Löwdin's projections, Cu's d orbitals hold 9.76 electrons, and dxy + dx²−y² − (dxz + dyz)/2 − dz² is −0.01, with z along the axis of Vzz. These counts move charge from anions to cations, so they compare only between sites with like neighbours, and to about 0.03 electron. A positive imbalance makes Vzz more positive, but uneven p orbitals, which aren't counted, often outweigh it.", "The gradient at Pd1, Pd2 and Pd3 is what is left of large parts that cancel. In our repeats of gradients over 0.3 × 10²¹ V/m² that passed our other checks, our DFT code's and VASP's sizes differed by over a quarter at 3 of 36 sites of Pd and 12 of 55 of Pt.", "At Pd1, Pd2, Pd3 and Ga, a coarser mesh of k-points may change the gradient by up to a quarter, or by 0.04 × 10²¹ V/m² where it is small.", "Where the asymmetry is near 1, Vzz's sign and axis say little."]}, "run_times": {"this_property": ["Our DFT code, r²SCAN single point with electric field gradients, 2 runs (16 atoms): 23 s (400 k-points) and 34 s (864 k-points) on 16 vCPUs (Intel Xeon).", "Our DFT code, r²SCAN single point (16 atoms, 378 k-points): 40 s on 16 vCPUs (Intel Xeon).", "Together these used 26 vCPU-minutes."]}}